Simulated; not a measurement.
{"formula": "Ca3Ir4Ga7", "space_group": "C2/m", "property": "Bader charges", "method": {"name": "r²SCAN, with Bader's analysis of the density", "program": "our DFT code", "known_error": "In our tests on over 100 crystals, our DFT code's and VASP's mean charges of an element differed by 0.01 e in the median, and by about 0.3 e at most, in perchlorates, where our DFT code's match a calculation with all the electrons."}, "notes": ["Sites are numbered by element in the order of the structure's list, and are given only where an element's atoms differ by 0.05 e or more.", "A Bader charge is not an oxidation state: in a salt it's usually smaller, and in an alloy it also counts how the atoms share the space.", "Our own script averages the atoms' charges, and gives any maximum of the density on a bond between two like atoms of a non-metal or metalloid to those atoms.", "Electrons between the atoms, as in an electride, count as an atom's unless the density has a maximum there.", "The values leave out spin–orbit coupling."], "structure": {"cell": {"a": 15.709, "b": 4.26, "c": 9.281, "beta": 124.55}, "sites": [["Ca", "2a", 0, 0, 0], ["Ca", "4i", 0.3068, 0, 0.2985], ["Ir", "4i", 0.1133, 0, 0.8258], ["Ir", "4i", 0.3402, 0, 0.7154], ["Ga", "2c", 0, 0, 0.5], ["Ga", "4i", 0.1633, 0, 0.4252], ["Ga", "4i", 0.3139, 0, 0.9659], ["Ga", "4i", 0.4984, 0, 0.2738]], "relaxed_in": "r²SCAN", "starting_structure": "a calculated one from the Alexandria database"}, "values": {"mean_charges_e": {"Ca": 1.39, "Ir": -1.5, "Ga": 0.26}, "charges_of_unlike_sites_e": {"Ca1": 1.43, "Ca2": 1.38, "Ir1": -1.47, "Ir2": -1.53, "Ga1": 0.05, "Ga2": 0.32, "Ga3": 0.28, "Ga4": 0.28}, "mean_basin_volumes_Å3": {"Ca": 12.8, "Ir": 25.9, "Ga": 16.3}}, "ground_state": {"method": "r²SCAN", "program": "our DFT code", "energy_above_hull_meV_per_atom": 81, "magnetic_order": "none"}, "run_times": {"this_property": ["Our DFT code, r²SCAN single point with Bader charges (14 atoms, 400 k-points): 57 s on 16 vCPUs (Intel Xeon)."]}}